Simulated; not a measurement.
{"formula": "PdS6I2", "space_group": "P-1", "property": "spin–orbit splittings at the band edges", "method": {"name": "r²SCAN with spin–orbit coupling", "program": "dft", "known_error": "In our tests on 11 semiconductors with no atom heavier than tellurium, r²SCAN's split-off energies were typically 5% under the measured ones (in Carrier and Wei, arXiv:cond-mat/0403409), while its gaps are usually too narrow, and its spin splittings have had only one test against measurement (Sakano et al., arXiv:1205.3005)."}, "notes": ["The bands, and so the gap, were made self-consistent with spin–orbit coupling, with no atom moved.", "The crystal has an inversion, which with time reversal keeps every level twofold, so no band's spins are split.", "Coordinates of k are in the reciprocal axes of the conventional cell."], "caution": "The crystal's structure or ground state is in some doubt; see the notes after the results.", "structure": {"cell": {"a": 4.418, "b": 7.466, "c": 8.025, "alpha": 117.99, "beta": 89.27, "gamma": 96.34}, "sites": [["Pd", "1a", 0, 0, 0], ["S", "2i", 0.0729, 0.7602, 0.2699], ["S", "2i", 0.1178, 0.2623, 0.5057], ["S", "2i", 0.1392, 0.9916, 0.7189], ["I", "2i", 0.423, 0.3191, 0.1464]], "relaxed_in": "r²SCAN+rVV10", "starting_structure": "a calculated one from the Open Quantum Materials Database"}, "values": {"r²SCAN_gap_without_the_coupling_eV": 0.83, "r²SCAN_gap_with_the_coupling_eV": 0.79, "valence_top_at": "near k = (0.02, 0.48, −0.19)", "conduction_bottom_at": "zone-boundary point k = (0.5, −0.5, 0)", "valence_spin_splitting_meV": 0, "valence_spin_splitting_coefficient_α_eV_Å": 0, "conduction_spin_splitting_meV": 0, "conduction_spin_splitting_coefficient_α_eV_Å": 0}, "ground_state": {"method": "r²SCAN+rVV10", "program": "dft", "energy_above_hull_meV_per_atom": 49, "magnetic_order": "none"}, "notes_on_the_results": {"notes": ["Without the coupling, neither edge is a threefold level that lies clear of the other bands, so no split-off energy is given.", "The remaining notes are on the crystal's structure and ground state.", "In our tests on compounds of Rh, Ir, Pd, Pt or Au with oxygen or a halogen, so narrow a gap in r²SCAN+rVV10 was typically 45 to 65% narrower than HSE06's, which may itself be too wide."]}, "run_times": {"this_property": ["r²SCAN single point (9 atoms, 45 k-points): 7 s on 4 vCPUs (Intel Xeon).", "r²SCAN single point (9 atoms, 180 k-points): 10 s on 16 vCPUs (Intel Xeon).", "r²SCAN single point with band energies, 2 runs (9 atoms, 96 k-points): 12 s (bands at 82 k-points) and 17 s (bands at 288 k-points) on 16 vCPUs (Intel Xeon).", "r²SCAN+SOC single point with band energies (9 atoms, 72 k-points, with a search for the band edges over many further k-points): 30 s on 16 vCPUs (Intel Xeon).", "Together these used 19 vCPU-minutes."]}}